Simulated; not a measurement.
{"formula": "Nd3TaO7", "space_group": "C222_1", "property": "electric field gradients and quadrupole couplings", "method": {"name": "r²SCAN", "program": "our DFT code", "known_error": "In our tests on 74 crystals, 83 quadrupole couplings of various elements lay typically 10% from the measured ones, and within 25% four times in five, though small ones can be far off."}, "notes": ["The gradients are for atoms at rest. Vzz is the tensor's principal value of largest size. A coupling is the size of eQVzz/h, for the isotope's tabulated quadrupole moment Q (Stone, IAEA, INDC(NDS)-0833, 2021). A site's number counts its element's sites in the structure's order.", "Spin–orbit coupling is left out, which can move the gradients at and beside Ta. In our tests it moved some heavy elements' by next to nothing, and Bi's in Bi₂Se₃ by over half.", "Any hyperfine field from the 4f moments of Nd is left out.", "The remaining notes are on the crystal's structure and ground state.", "Nd is calculated as trivalent, with its 4f electrons held in the core, so their moment and levels are left out. Its PAW file is pslibrary's, regenerated with an added f projector that was set by agreement with VASP.", "The gap in r²SCAN is usually too narrow, but the 4f levels that are left out, above all Pr's and Tb's, can really lie inside a wide gap, and make the real one narrower still.", "With spin–orbit coupling a gap in r²SCAN is usually too narrow, so it needn't be nearer the real one than the gap without.", "The ground state's values with spin–orbit coupling are our DFT code's without it, plus the changes that VASP finds in r²SCAN, since our DFT code can't add it with our PAW files that hold 4f electrons in the core."], "caution": "Some of these results are doubtful; see the notes after them.", "values": {"sites": {"Nd1": {"Vzz_1e21_V_per_m2": null}, "Nd2": {"Vzz_1e21_V_per_m2": null}, "Ta": {"Vzz_1e21_V_per_m2": 25.9, "asymmetry": 0.19, "isotope": "181Ta", "quadrupole_coupling_size_MHz": 1987, "highest_NQR_line_MHz": 424}, "O1": {"Vzz_1e21_V_per_m2": 2.16, "asymmetry": 0.82, "Vzz_axis": "at 88° to its shortest bond (to Nd)", "isotope": "17O", "quadrupole_coupling_size_MHz": 1.34, "highest_NQR_line_MHz": 0.364}, "O2": {"Vzz_1e21_V_per_m2": -1.59, "asymmetry": 0.33, "Vzz_axis": "at 85° to its shortest bond (to Ta)", "isotope": "17O", "quadrupole_coupling_size_MHz": 0.987, "highest_NQR_line_MHz": 0.29}, "O3": {"Vzz_1e21_V_per_m2": 0.95, "asymmetry": 0.75, "Vzz_axis": "at 75° to its shortest bond (to Nd)", "isotope": "17O", "quadrupole_coupling_size_MHz": 0.586, "highest_NQR_line_MHz": 0.162}, "O4": {"Vzz_1e21_V_per_m2": 1.55, "asymmetry": 0.7, "Vzz_axis": "at 65° to its shortest bond (to Ta)", "isotope": "17O", "quadrupole_coupling_size_MHz": 0.958, "highest_NQR_line_MHz": 0.266}, "O5": {"Vzz_1e21_V_per_m2": 1.1, "asymmetry": 0.42, "Vzz_axis": "at 51° to its shortest bond (to Ta)", "isotope": "17O", "quadrupole_coupling_size_MHz": 0.68, "highest_NQR_line_MHz": 0.198}}}, "structure": {"cell": {"a": 7.766, "b": 10.863, "c": 7.665}, "sites": [["Nd", "4a", -0.0335, 0, 0], ["Nd", "8c", 0.2326, 0.2689, 0.2588], ["Ta", "4a", 0.4985, 0, 0], ["O", "4b", 0, 0.1368, 0.25], ["O", "4b", 0, 0.442, 0.25], ["O", "4b", 0, 0.8704, 0.25], ["O", "8c", 0.1735, 0.3744, 0.5396], ["O", "8c", 0.1988, 0.3796, 0.9778]], "relaxed_in": "r²SCAN", "starting_structure": "a measured one from the Crystallography Open Database"}, "ground_state": {"method": "r²SCAN", "program": "our DFT code", "energy_above_hull_meV_per_atom": 0, "magnetic_order_without_4f_moments": "none"}, "notes_on_the_results": {"notes": ["In 10²¹ V/m², Vzz comes out as +21.2 (asymmetry 0.79) at Nd1 and −13.8 (asymmetry 0.91) at Nd2. That isn't given as a value, since the 4f electrons are frozen as a round shell, which leaves out their own gradient.", "By Löwdin's projections, O1's p orbital along the axis of Vzz holds 1.65 electrons, and the two across it 1.68 each on average; O2's p orbital along the axis of Vzz holds 1.69 electrons, and the two across it 1.65 each on average; O4's p orbital along the axis of Vzz holds 1.65 electrons, and the two across it 1.67 each on average. These counts move charge from anions to cations, so they compare only between sites with like neighbours, and to about 0.03 electron. In our tests an imbalance of under 0.2 electron followed the gradient poorly.", "Where the asymmetry is near 1, Vzz's sign and axis say little.", "The remaining notes are on the crystal's structure and ground state.", "The ground state's band edges weren't searched for again with spin–orbit coupling, so its gap with that may be too wide."]}, "run_times": {"this_property": ["Our DFT code, r²SCAN single point with electric field gradients (22 atoms, 128 k-points): 45 s on 4 vCPUs (AMD EPYC).", "Our DFT code, r²SCAN single point (22 atoms, 128 k-points): 61 s on 4 vCPUs (AMD EPYC).", "Together these used 7.1 vCPU-minutes."]}}